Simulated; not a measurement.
{"title": "Selective deposition: MoO₂Cl₂ [dichlorodioxomolybdenum] on a layer of the inhibitor PhSH [benzenethiol] on bare Mo(110)", "layer": {"each_molecule_binds_by": "PhSH → C₆H₅S* + ½ H₂", "molecules_in_the_full_cell": 3, "molecules_per_nm2": 2.0, "note": "The layer is taken as given here, whether or not it would form and last at a process's temperature."}, "notation": "A star marks what is bound to the surface, and an inhibitor's group is written as its formula in square brackets.", "series": [{"series": "Selective deposition: MoO₂Cl₂ [dichlorodioxomolybdenum] on a layer of PhSH [benzenethiol] on each surface", "what_changes": "the surface"}, {"series": "Selective deposition: each precursor on a layer of PhSH [benzenethiol] on bare Mo(110)", "what_changes": "the precursor"}, {"series": "Selective deposition: MoO₂Cl₂ [dichlorodioxomolybdenum] on a layer of each inhibitor on bare Mo(110)", "what_changes": "the inhibitor"}], "method": {"slab": "The slab was cut from the bulk crystal, with 4 atomic layers. The lowest 2 are held at the bulk's places. Its pattern was then repeated in a wider cell. Learned potentials proposed the layer's packing. For this record DFT relaxed all but the 44 held atoms of the slab's 124 (Mo₈₈C₁₈H₁₅S₃), in a periodic cell of 12.96 by 13.34 Å at 117° (1.54 nm²) that is 25 Å high. Those atoms and that height are the full layer's.", "dft": "Plane-wave PAW DFT, with a cutoff of 540 eV (around which the plane waves fade out), a 2×2 mesh of k-points shifted from Γ by 0.5 and 0.5 of a step, Gaussian smearing of 0.2 eV and a dipole correction. Each gas is one molecule in a box, at the same cutoff. Structures were converged on r²SCAN+rVV10's own forces, to 0.05 eV/Å, or at worst 0.1, unless a doubt says otherwise, by our optimiser, in which a learned potential only chooses the next point. Each energy is then a single point with a search for lower electronic states, magnetic ones included. The values in optB88-vdW and rev-vdW-DF2 are such single points on r²SCAN+rVV10's structures, and not those methods' own minima or saddles.", "search": "The structures were proposed by the potential PET-MAD (PET-MAD-S 1.6, learned from r²SCAN without spin), with D3(BJ) added. For binding, the whole precursor was dropped on the layer from up to 32 starts, and the lowest were briefly annealed with the layer. A reaction's own start counts as bound too, unless the potential's way in to it has a hump that would hinder it. A lower start behind such a hump is noted, or listed as a reaction if it binds by over 1.8 eV. Each search's energies count from the lowest, in DFT, of a few forms of the layer alone, among them any lower one that it had itself made. These reactions were searched, unless a note says otherwise: the sort that is fastest on the clean face and up to two others, at the roomiest places that the layer leaves, and the likeliest of a few sorts of attack on the inhibitor. For each, the precursor was lowered into the layer from up to 32 starts, held with its bonds half made, and annealed. The lowest structures were climbed to saddles, or scanned along those bonds. Where the top was low, the precursor was also drawn back out by stages, to look for a higher point on its way in. DFT then converged the best path's top and its products, but didn't follow the path between them. A saddle has a negative curvature in DFT along the reacting bonds, and may have soft unstable motions besides. Where none was reached, the top is a structure that springs held, without the springs' energy, which can lie above or below the true saddle. Where the way in has a top too, the values are for the one whose free energy at 500 K is estimated to be higher, and each rate takes whichever is higher by its own method and temperature. A second learned potential also annealed some of the best structures, and its structure is used where DFT found that clearly lower. A lower pose or path, or another reaction altogether, may exist.", "states": "All of these are r²SCAN+rVV10's, unless a key names another method. An atom's number is its place in the cell, and a bonded neighbour is any atom within about 1.3 times the sum of the covalent radii, which at a saddle can be a mere contact. Energies count from the surface before the step, with any arriving gas far away. The dipole is the whole cell's, and is positive where its positive end is on top. The room above a site is the mean distance to the inhibitors' nearest heavy atom from points 1.5, 3 and 4.5 Å above it, each counted up to 6 Å. Positions are those of the precursor and the atoms that hold it, with the vacuum along +z.", "rates": "Rates are by transition-state theory, from each named method's energies on r²SCAN+rVV10's structures, with a value for each temperature. The spread is the range of the methods' logarithms. rev-vdW-DF2 and optB88-vdW are close kin, so their agreement shows little. Gases are ideal, with their translation, rigid rotation, symmetry number and spin. Vibrations from the clean face are r²SCAN+rVV10's harmonic ones for the same sort of state without the inhibitor, so they leave out any entropy that crowding takes. Estimated vibrations come from a rule of ours, which turns a gas's rigid motions into soft vibrations and is fitted to calculated ones, so their prefactors are only typical ones. On 919 calculated states, most of them outside that fit, it misses the free energy's thermal part by 12% on average (about 13-fold in a rate at 280 °C), and by far more with bulky ligands, so it's shifted to match a like calculated state where there is one. Every site is taken to cover 0.2 nm², to match the calculated one, to ignore its neighbours and to trap each molecule that strikes it while it's empty. Desorption follows from that by detailed balance. “At once” marks a constant over kT/h, about 10¹³ s⁻¹, where this theory fails and no spread is given. A reaction's rate is how fast an unreacted site is converted for good, if that were its only reaction. A product can fall back until its by-product leaves, or until a further step uses it up, which is assumed to take a second. Only the time that a site spends unreacted is counted, so a rate can exceed that step's. A reaction with no barrier, whose product lies below the bound molecule, is taken straight from the gas, with no wait as that molecule, so its rate is an upper limit. The rate includes the wait for a molecule, so it can't exceed the collisions, and methods that all reach that limit may still differ on the barrier. Tunnelling, other conformers and a weakly bound molecule's free gliding are left out, so the spread isn't the whole error. These are single steps on an ideal face, and not rates of growth."}, "known_errors": ["This method's transition states missed our check against measurements: r²SCAN+rVV10 put 18 of 19, mostly of small molecules on silicon and metals, lower against the gas than experiments do, and was off by 0.38 eV on average (76% of their mean size, or 3.7 decades in a rate at 250 °C), and rev-vdW-DF2 by 0.30 eV (59%). A second check judged r²SCAN+rVV10's mean errors by pass marks that we fixed beforehand. Its measurements are mostly of small molecules, and its desorptions mostly of weakly bound ones, near 200 K. The 55 free-energy barriers to desorption from metals were 22% off, mostly too high, which passes, but is no better than guessing one value for all (rev-vdW-DF2 was 30% off, mostly too low, and misses). Without Au and Ag r²SCAN+rVV10's error is 32%, which would miss. The 31 on bare oxides and graphite were 18% off, which passes (rev-vdW-DF2 was 29% off, and misses). The 20 prefactors of desorption were 1.5 decades off, mostly too high, which only just passes, but is no better than guessing one value for all. The 16 free-energy barriers to a first reaction on metals were 26% off, mostly too low, which misses (rev-vdW-DF2 was 26% off, mostly too low, and misses). The 14 free-energy barriers to a layer's decomposition on metals were 51% off, mostly too high, which misses, and is no better than guessing one value for all (rev-vdW-DF2 was 50% off, and misses). The worst was four times too high, in a perfect layer that left its fragments no free site, and 3 more layers gave no value. The 10 chances that a precursor reacts at a collision were 4.2 decades off, too high in 8, which misses, and is no better than guessing one value for all (rev-vdW-DF2 was 4.0 decades off, too high in 8, and misses). About half of those references are our estimates from the dose that saturates a face, whereas the calculation is for its best site. The 12 chances that H₂ or CH₄ reacts at a collision with a metal were 1.6 decades off, too high in 12, which passes (rev-vdW-DF2 was 1.0 decades off, too high in 10, and passes). The 43 full layers' densities were 27% off, which misses. On metals the outcome was right for 42 of 43 molecules that react on heating, and 18 of 27 that leave whole, which misses. Another 5 of its slowest cases hadn't ended. No rate was checked for a precursor of Mo, Ru or Hf, on a native oxide, or for any precursor on a layer.", "The layer is one packing in a small periodic cell, on an ideal slab, and a missing molecule repeats in every cell. A real layer has a range of gaps, and boundaries and dirt, and can spread aside to make room. A co-reactant can also change it, as by hydrolysing a silane's remaining ligands. So these numbers don't say whether a real film grows. No barrier in a layer has been checked against a measurement.", "Forty cases on layers were searched again, from another seed and with twice the effort. In r²SCAN+rVV10, 76 bound states moved by 0.06 eV on average (5% of the binding), and three were lower by 0.2 to 0.9 eV. 126 reactions' tops moved by 0.15 eV (13% of their mean distance from the gas's level): 12 were lower by 0.2 to 1.3 eV, and 14 higher by 0.2 to 1.0. So the fastest rate at 250 °C moved over a hundredfold on 17 of 75 faces. Both searches share their potentials and their rules for sites, and can miss the same path.", "Outside the rates, energies are electronic ones, extrapolated to no smearing, with no zero-point, thermal or entropy terms and no spin–orbit coupling. They hold for this slab and coverage, and the slab's size wasn't varied for this case.", "These are calculated steps on ideal slabs, and no forecast of whether or where a film grows, even where the methods agree. A rule that we built on such steps called 22 of 50 published cases of selective deposition rightly (44%), where always saying “no selectivity” gets 25."], "on_the_full_layer": {"the_layer_alone": {"room_above_the_roomiest_site_Å": 2.8, "work_function_eV": 3.71, "dipole_e_Å": 0.96}, "binding": {"doubts": ["Some of these results are doubtful; see the notes after them."], "value": {"quantity": "adsorption energy of the whole precursor, which is negative where it binds", "eV": {"r²SCAN+rVV10": -2.33, "optB88-vdW": -2.04, "rev-vdW-DF2": -1.97}, "agreement": "The slab's 3 methods with dispersion agree on the sign, and span 0.36 eV, or 15% of r²SCAN+rVV10's value."}, "held_by": "bonding of its Mo to the face's Mo, bonding of its O to the face's Mo and bonding of its Cl to the face's Mo", "shortest_distances_Å": {"its O to the face's Mo": 2.06, "its Mo to the face's Mo": 2.71}, "height_of_its_Mo_above_the_undisturbed_layer's_highest_heavy_atom_Å": 0.3, "bader_charge_of_the_bound_molecule_e": -1.48, "notes_on_the_results": {"doubts": ["The search moved inhibitors by up to 2.1 Å across the face, and the energies include that. No barrier to those moves was calculated, so the layer may block more than this shows."]}}, "reactions": [{"sort": "scission of its Mo–Cl bond", "equation": "MoO₂Cl₂ → MoO₂Cl* + Cl*", "outcome": "DFT converged a saddle, which in the learned potential leads from the whole precursor to the products.", "doubts": ["Some of these results are doubtful; see the notes after them."], "values": [{"quantity": "energy of the saddle, from the layer and the gas apart", "eV": {"r²SCAN+rVV10": -1.93, "optB88-vdW": -1.63, "rev-vdW-DF2": -1.58}, "agreement": "The slab's 3 methods with dispersion agree on the sign, and span 0.35 eV, or 18% of r²SCAN+rVV10's value."}, {"quantity": "barrier, from the bound precursor to the saddle", "eV": {"r²SCAN+rVV10": 0.39, "optB88-vdW": 0.42, "rev-vdW-DF2": 0.39}, "agreement": "The slab's 3 methods with dispersion span 0.03 eV, or 8% of r²SCAN+rVV10's value."}, {"quantity": "reaction energy with all the products on the surface, from the layer and the gas apart", "eV": {"r²SCAN+rVV10": -3.3, "optB88-vdW": -2.81, "rev-vdW-DF2": -2.82}, "agreement": "The slab's 3 methods with dispersion agree on the sign, and span 0.49 eV, or 15% of r²SCAN+rVV10's value."}], "states": [{"state": "the reaction's top", "energy_eV": -1.93, "lengths_Å": {"Mo125–Cl129": 2.82, "Mo125–Mo73": 2.69, "Cl129–Mo69": 2.47}, "height_of_its_Mo_above_the_undisturbed_layer's_highest_heavy_atom_Å": 0.0, "bonded_neighbours_Å": {"Mo69": "Cl129 2.47, 11 Mo at 2.68 to 3.17", "Mo73": "O126 2.11, 11 Mo at 2.69 to 3.14", "Mo125": "O127 1.68, O126 2.03, Cl128 2.44, Cl129 2.82, Mo73 2.69, Mo69 2.77, Mo72 3.07", "Cl129": "Mo69 2.47, Mo87 2.75, Mo125 2.82"}, "bader_charges_e": {"Mo69": 0.12, "Mo73": 0.29, "Mo125": 1.54, "Cl129": -0.64}, "work_function_eV": 4.51, "dipole_e_Å": 0.28}, {"state": "the products on the surface", "energy_eV": -3.3, "lengths_Å": {"Mo125–Cl129": 3.22, "Mo125–Mo73": 2.95, "Cl129–Mo69": 2.56}, "height_of_its_Mo_above_the_undisturbed_layer's_highest_heavy_atom_Å": -0.4, "bonded_neighbours_Å": {"Mo69": "O127 2.08, Cl129 2.56, 11 Mo at 2.57 to 3.24", "Mo73": "O127 2.05, O126 2.13, 11 Mo at 2.65 to 3.21", "Mo125": "H120 1.97, O126 2.10, O127 2.12, Cl128 2.39, C115 2.40, Mo72 2.54, Mo69 2.57, Mo68 2.79, Mo73 2.95", "Cl129": "Mo67 2.53, Mo87 2.55, Mo69 2.56"}, "bader_charges_e": {"Mo69": 0.38, "Mo73": 0.62, "Mo125": 1.15, "Cl129": -0.62}, "work_function_eV": 4.26, "dipole_e_Å": 0.48}], "positions_Å": {"the reaction's top": "Mo69 3.78 8.54 12.68; Mo72 1.59 10.84 12.54; Mo73 1.13 8.05 12.65; Mo77 -1.09 10.21 12.66; Mo87 6.43 9.20 12.64; Mo125 2.21 9.00 14.92; O126 0.58 9.65 13.90; O127 2.31 7.74 16.02; Cl128 1.29 10.55 16.55; Cl129 4.97 8.41 14.83"}, "notes_on_the_results": {"doubts": ["The search moved inhibitors by up to 2.1 Å across the face, and the energies include that. No barrier to those moves was calculated, so the layer may block more than this shows."]}}], "not_searched": ["No further reaction was searched, since in the learned potential the precursor reacts freely with the face itself."], "rates": {"celsius": [250, 400, 550], "gas_pressure_Pa": 10, "log10_collisions_with_a_site_per_second": [4.2, 4.2, 4.1], "the_whole_molecule": {"vibrations": "estimated", "entropy_of_adsorption_J_per_mol_K_at_400_C_and_1_bar": -196, "desorption": {"log10_prefactor_per_second_at_400_C": 18.2, "arrhenius_activation_energy_eV_at_400_C": {"r²SCAN+rVV10": 2.21, "rev-vdW-DF2": 1.85, "optB88-vdW": 1.93}, "log10_rate_constant_per_second": {"r²SCAN+rVV10": [-3.2, 1.6, 4.6], "rev-vdW-DF2": [0.3, 4.3, 6.8], "optB88-vdW": [-0.5, 3.7, 6.3], "spread": [3.5, 2.7, 2.2]}}, "log10_share_of_sites_taken_if_it_did_not_react": {"r²SCAN+rVV10": [0.0, 0.0, -0.6], "rev-vdW-DF2": [0.0, -0.4, -2.7], "optB88-vdW": [0.0, -0.1, -2.2], "spread": [0.0, 0.4, 2.1]}}, "reactions": [{"equation": "MoO₂Cl₂ → MoO₂Cl* + Cl*", "vibrations": "from the clean face and estimated", "over_its_transition_state_from_the_bound_molecule": {"log10_prefactor_per_second_at_400_C": 13.2, "arrhenius_activation_energy_eV_at_400_C": {"r²SCAN+rVV10": 0.45, "rev-vdW-DF2": 0.44, "optB88-vdW": 0.47}, "log10_rate_constant_per_second": {"r²SCAN+rVV10": [8.9, 9.8, 10.5], "rev-vdW-DF2": [9.0, 9.9, 10.5], "optB88-vdW": [8.7, 9.7, 10.3], "spread": [0.3, 0.2, 0.2]}}, "log10_reverse_rate_constant_per_second": {"r²SCAN+rVV10": [-0.5, 2.6, 4.5], "rev-vdW-DF2": [0.7, 3.5, 5.3], "optB88-vdW": [1.3, 4.0, 5.7], "spread": [1.8, 1.4, 1.2]}, "log10_chance_that_a_colliding_molecule_reacts_before_it_leaves": {"r²SCAN+rVV10": [0.0, 0.0, 0.0], "rev-vdW-DF2": [0.0, 0.0, -1.6], "optB88-vdW": [0.0, 0.0, -1.7], "spread": [0.0, 0.0, 1.7]}, "log10_rate_per_site_per_second": {"r²SCAN+rVV10": [4.2, 4.2, 4.1], "rev-vdW-DF2": [4.2, 4.2, 2.5], "optB88-vdW": [4.2, 4.1, 2.4], "spread": [0.0, 0.1, 1.7]}}]}}, "on_the_layer_with_one_molecule_missing": {"the_layer_alone": {"room_above_the_roomiest_site_Å": 5.4, "work_function_eV": 3.95, "dipole_e_Å": 0.77}, "binding": {"value": {"quantity": "adsorption energy of the whole precursor, which is negative where it binds", "eV": {"r²SCAN+rVV10": -4.79, "optB88-vdW": -4.33, "rev-vdW-DF2": -4.32}, "agreement": "The slab's 3 methods with dispersion agree on the sign, and span 0.47 eV, or 10% of r²SCAN+rVV10's value."}, "held_by": "bonding of its Mo to the face's Mo, bonding of its O to the face's Mo and bonding of its Cl to the face's Mo", "shortest_distances_Å": {"its O to the face's Mo": 2.1, "its Mo to the face's Mo": 2.7}, "height_of_its_Mo_above_the_undisturbed_layer's_highest_heavy_atom_Å": 0.0, "bader_charge_of_the_bound_molecule_e": -1.87}, "reactions": [{"sort": "scission of its Mo–Cl bond", "equation": "MoO₂Cl₂ → MoO₂Cl* + Cl*", "outcome": "No barrier to the change of bonds was calculated, since in the learned potential this path's top lay over 0.4 eV under the gas, and the precursor didn't stay whole at its start.", "values": [{"quantity": "reaction energy with all the products on the surface, from the layer and the gas apart", "eV": {"r²SCAN+rVV10": -5.59, "optB88-vdW": -5.17, "rev-vdW-DF2": -5.13}, "agreement": "The slab's 3 methods with dispersion agree on the sign, and span 0.46 eV, or 8% of r²SCAN+rVV10's value."}], "states": [{"state": "the products on the surface", "energy_eV": -5.59, "lengths_Å": {"Mo113–Cl116": 4.14, "Cl116–Mo68": 3.89}, "height_of_its_Mo_above_the_undisturbed_layer's_highest_heavy_atom_Å": -0.4, "bonded_neighbours_Å": {"Mo68": "11 Mo at 2.32 to 3.18", "Mo113": "O115 1.89, O114 1.98, Mo68 2.32, Mo69 2.69, Mo72 2.96, Mo87 3.32, Cl117 2.55", "Cl116": "Mo71 2.50, Mo88 2.55, Mo84 2.60"}, "bader_charges_e": {"Mo68": -0.02, "Mo113": 1.16, "Cl116": -0.65}, "work_function_eV": 4.07, "dipole_e_Å": 0.65}], "positions_Å": {"the products on the surface": "Mo68 4.20 11.44 12.44; Mo69 3.87 8.53 12.64; Mo71 1.80 13.43 12.59; Mo72 1.55 10.79 12.93; Mo84 2.28 16.16 12.73; Mo86 6.85 11.90 12.75; Mo87 6.47 9.22 12.63; Mo88 4.57 14.11 12.63; Mo113 4.02 10.45 14.53; O114 5.16 8.85 14.24; O115 2.16 10.64 14.77; Cl116 2.95 14.44 14.57; Cl117 6.23 11.49 15.25"}}, {"sort": "the reaction of a pose as DFT relaxed it", "equation": "MoO₂Cl₂ → its products* (Mo–Cl parted)", "outcome": "A pose that the learned potential had reached from the gas, with springs keeping the precursor whole, reacted as DFT relaxed it. No barrier before that pose was searched for.", "values": [{"quantity": "reaction energy with all the products on the surface, from the layer and the gas apart", "eV": {"r²SCAN+rVV10": -5.69, "optB88-vdW": -5.18, "rev-vdW-DF2": -5.15}, "agreement": "The slab's 3 methods with dispersion agree on the sign, and span 0.54 eV, or 9% of r²SCAN+rVV10's value."}], "states": [{"state": "the products on the surface", "energy_eV": -5.69, "height_of_its_Mo_above_the_undisturbed_layer's_highest_heavy_atom_Å": -0.4, "bonded_neighbours_Å": {"Mo113": "O115 1.99, O114 2.15, Mo68 2.27, Mo69 2.65, Mo72 3.05, Mo87 3.32, Cl116 2.51, Cl117 2.60"}, "bader_charges_e": {"Mo113": 1.11}, "work_function_eV": 4.07, "dipole_e_Å": 0.65}]}], "not_searched": ["No further reaction was searched, since in the learned potential the precursor reacts freely with the face itself."], "note_on_the_rates": "The bound precursor hardly leaves at these temperatures, so its metal is taken up however slowly it then reacts.", "rates": {"celsius": [250, 400, 550], "gas_pressure_Pa": 10, "log10_collisions_with_a_site_per_second": [4.2, 4.2, 4.1], "the_whole_molecule": {"vibrations": "estimated", "entropy_of_adsorption_J_per_mol_K_at_400_C_and_1_bar": -196, "desorption": {"log10_prefactor_per_second_at_400_C": 18.2, "arrhenius_activation_energy_eV_at_400_C": {"r²SCAN+rVV10": 4.67, "rev-vdW-DF2": 4.2, "optB88-vdW": 4.22}, "log10_rate_constant_per_second": {"r²SCAN+rVV10": [-26.9, -16.8, -10.5], "rev-vdW-DF2": [-22.4, -13.3, -7.6], "optB88-vdW": [-22.5, -13.4, -7.7], "spread": [4.5, 3.5, 2.9]}}, "log10_share_of_sites_taken_if_it_did_not_react": {"r²SCAN+rVV10": [0.0, 0.0, 0.0], "rev-vdW-DF2": [0.0, 0.0, 0.0], "optB88-vdW": [0.0, 0.0, 0.0], "spread": [0.0, 0.0, 0.0]}}, "reactions": [{"equation": "MoO₂Cl₂ → MoO₂Cl* + Cl*", "note": "No barrier was found on the path to its product, so its rate is an upper limit.", "vibrations": "from the clean face and estimated", "log10_chance_that_a_colliding_molecule_reacts_before_it_leaves": {"r²SCAN+rVV10": [0.0, 0.0, 0.0], "rev-vdW-DF2": [0.0, 0.0, 0.0], "optB88-vdW": [0.0, 0.0, 0.0], "spread": [0.0, 0.0, 0.0]}, "log10_rate_per_site_per_second_if_it_were_the_only_reaction": {"r²SCAN+rVV10": [4.2, 4.2, 4.1], "rev-vdW-DF2": [4.2, 4.2, 4.1], "optB88-vdW": [4.2, 4.2, 4.1], "spread": [0.0, 0.0, 0.0]}}, {"equation": "MoO₂Cl₂ → its products* (Mo–Cl parted)", "note": "No barrier was found on the path to its product, so its rate is an upper limit.", "vibrations": "estimated", "log10_rate_per_site_per_second_if_it_were_the_only_reaction": {"r²SCAN+rVV10": [4.2, 4.2, 4.1], "rev-vdW-DF2": [4.2, 4.2, 4.1], "optB88-vdW": [4.2, 4.2, 4.1], "spread": [0.0, 0.0, 0.0]}}]}}, "run_times": ["annealing of the layer with the learned potential PET-MAD and D3(BJ), 2 runs (112 to 124 atoms): 218 to 244 s each on 16 vCPUs (AMD EPYC, Intel Xeon).", "search for the precursor's poses on the layer with the learned potential PET-MAD and D3(BJ), 2 runs (117 to 129 atoms): 522 to 635 s each on 16 vCPUs (AMD EPYC, Intel Xeon).", "search for the precursor's reaction in the layer with the learned potential PET-MAD and D3(BJ), 2 runs (117 to 129 atoms): 1,057 to 2,821 s each on 16 vCPUs (AMD EPYC, Intel Xeon).", "r²SCAN+rVV10 relaxation of a molecule in the DFT code, with the learned potential PET-MAD choosing the steps (5 atoms): 22 s on 8 vCPUs (AMD EPYC).", "r²SCAN+rVV10 single point of a molecule in the DFT code, with a search for lower electronic states (5 atoms): 33 s on 8 vCPUs (AMD EPYC).", "r²SCAN+rVV10 relaxation, with the learned potential PET-MAD choosing the steps, 13 runs (112 to 129 atoms): 207 to 1,391 s each on 16 vCPUs (AMD EPYC, Intel Xeon).", "anneals by molecular dynamics, and relaxations with a learned potential, and not DFT, 4 runs (117 to 129 atoms): 59 to 169 s each on one shared H100.", "r²SCAN+rVV10 single point, with a search for lower electronic states, 8 runs (112 to 129 atoms): 908 to 4,143 s each on 16 vCPUs (AMD EPYC, Intel Xeon).", "r²SCAN+rVV10 search for a saddle in the DFT code, with the learned potential PET-MAD choosing the steps (129 atoms): 1,329 s on 16 vCPUs (Intel Xeon).", "rev-vdW-DF2 single point, with a search for lower electronic states, 8 runs (112 to 129 atoms): 388 to 1,557 s each on 16 vCPUs (AMD EPYC, Intel Xeon).", "optB88-vdW single point, with a search for lower electronic states, 8 runs (112 to 129 atoms): 391 to 1,817 s each on 16 vCPUs (AMD EPYC, Intel Xeon).", "rev-vdW-DF2 single point of a molecule in the DFT code, with a search for lower electronic states (5 atoms): 16 s on 8 vCPUs (AMD EPYC).", "optB88-vdW single point of a molecule in the DFT code, with a search for lower electronic states (5 atoms): 15 s on 8 vCPUs (AMD EPYC)."]}